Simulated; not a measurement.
{"formula": "PbTaF7", "space_group": "P2_1/m", "property": "elastic stiffness", "method": {"name": "r²SCAN, from the stresses under strains of about 1% with the atoms relaxed, at 0 K", "program": "dft", "known_error": "In our tests of r²SCAN on semiconductors and insulators without moments, the bulk modulus was typically 6% from the measured one (167 crystals), and the shear modulus 4%, mostly too high (57)."}, "notes": ["The constants are the independent ones, in Voigt's notation, with x along a and y in the plane of a and b.", "The first three moduli are a polycrystal's, as Hill's means of Reuss's and Voigt's bounds, and they give the sound speeds and the Debye temperature. The hydrostatic bulk modulus is a single crystal's, in the limit of zero pressure. The minimum conductivity is Cahill's estimate of what vibrations alone would carry in the same solid fully disordered, at high temperature, and isn't the crystal's.", "An elastically stable crystal can still have unstable vibrations.", "The values leave out spin–orbit coupling.", "The remaining notes are on the crystal's structure and ground state.", "The gap of a halide in r²SCAN is typically 25 to 35% too narrow, by our tests.", "With spin–orbit coupling a gap in r²SCAN is usually too narrow, so it needn't be nearer the real one than the gap without."], "structure": {"cell": {"a": 4.9, "b": 7.32, "c": 6.79, "beta": 93.92}, "sites": [["Pb", "2e", 0.0147, 0.25, 0.3187], ["Ta", "2e", 0.4639, 0.25, 0.7841], ["F", "2e", 0.1614, 0.25, 0.9488], ["F", "2e", 0.5937, 0.25, 0.5118], ["F", "2e", 0.6381, 0.25, 0.0543], ["F", "4f", 0.1969, 0.0774, 0.6403], ["F", "4f", 0.3264, 0.5303, 0.2097]], "relaxed_in": "r²SCAN", "starting_structure": "a calculated one from the Materials Project"}, "values": {"bulk_modulus_GPa": 55.0, "shear_modulus_GPa": 25.3, "young_modulus_GPa": 65.9, "poisson_ratio": 0.3, "elastically_stable": true, "elastic_constants_GPa": {"C11": 76.6, "C12": 39.6, "C13": 34.4, "C22": 95.3, "C23": 44.3, "C33": 91.1, "C44": 23.7, "C55": 40.0, "C66": 21.3, "C15": -7.1, "C25": -0.5, "C35": 12.8, "C46": -3.9}, "density_g_per_cm3": 7.12, "hydrostatic_bulk_modulus_GPa": 54.4, "bulk_modulus_bounds_GPa": [54.4, 55.5], "shear_modulus_bounds_GPa": [24.0, 26.6], "universal_anisotropy_index": 0.57, "bulk_over_shear_modulus": 2.17, "young_moduli_along_x_y_z_GPa": [53.9, 65.4, 60.6], "linear_compressibilities_along_x_y_z_per_TPa": [8.13, 4.41, 5.81], "longitudinal_sound_speed_km_per_s": 3.53, "transverse_sound_speed_km_per_s": 1.89, "mean_sound_speed_km_per_s": 2.11, "debye_temperature_K": 263, "minimum_lattice_thermal_conductivity_W_per_m_K": 0.72}, "ground_state": {"method": "r²SCAN", "program": "dft", "energy_above_hull_meV_per_atom": 0, "magnetic_order": "none"}, "run_times": {"this_property": ["r²SCAN relaxation in a fixed cell for the elastic constants, 9 runs (18 atoms, 72 k-points): from 6 s (1 step) to 27 s (6 steps) on 16 vCPUs (AMD EPYC), summing to 2.8 min."]}}